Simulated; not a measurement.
{"formula": "NiCuZn", "space_group": "Imm2", "property": "orbital make-up of the electronic states", "method": {"name": "r²SCAN, with Löwdin's projections of the states", "program": "our DFT code", "known_error": "In our tests on 61 crystals, our DFT code and VASP agreed within 0.05 eV on a centre and 1 point on a share nine times in ten, but another choice of orbitals often changes a share by 10 to 60% of itself, and typically moves a centre by 0.1 eV, or by 0.3 for an early metal's d and 0.7 for a metal's p."}, "notes": ["Our DFT code projects the states on free atoms' orbitals, made orthogonal by Löwdin's method, and our own script averages over energy, so counts and shares are approximate.", "A shell's centre is the mean energy of the middle 80% of its filled states, over all its element's atoms, and its marks are the means around their 10% and 90% points. Its count includes its share of the bonds, so a formally empty shell has one too.", "In our tests against measurement (in arXiv:1505.05245 and arXiv:2007.11150), r²SCAN put the d states of Zn and Cd 1.6 to 3.2 eV too high.", "Energies are from the Fermi level, and states are counted down to −12 eV, or −17 for Zn 3d. A shell may have gaps between its marks, so its centre is a mean and needn't be a level. Weight in a distant band can pull a mark far out, and the centre too.", "Densities of states are of both spins, and are converged to about 5%, except beside narrow peaks and in dips. Those at the Fermi level are averaged over about 0.1 eV, so beside a steep edge they take in its tail."], "caution": "Some of these results are doubtful; see the notes after them.", "structure": {"cell": {"a": 2.596, "b": 3.502, "c": 7.642}, "sites": [["Ni", "2a", 0, 0, 0], ["Cu", "2a", 0, 0, 0.3349], ["Zn", "2a", 0, 0, 0.6639]], "relaxed_in": "r²SCAN", "starting_structure": "a calculated one from the Alexandria database"}, "values": {"filled_shells": {"Ni 3d": {"electrons_per_atom": 9.0, "centre_eV": -1.51, "lower_mark_eV": -3.4, "upper_mark_eV": -0.6}, "Cu 3d": {"electrons_per_atom": 9.8, "centre_eV": -3.17, "lower_mark_eV": -4.3, "upper_mark_eV": -1.7}, "Zn 3d": {"electrons_per_atom": 10.0, "centre_eV": -7.55, "lower_mark_eV": -8.0, "upper_mark_eV": -6.9}}, "states_at_the_fermi_level_per_eV_per_atom": 0.38, "mean_states_per_eV_per_atom_in_ranges_from_the_fermi_level": {"−1.5 to 0 eV": 1.51, "−0.3 to 0 eV": 0.45, "0 to 0.3 eV": 0.33, "0 to 1.5 eV": 0.32}, "shares_at_the_fermi_level_percent": {"Ni 3d": 48, "Cu 3d": 9, "Zn 3d": 1, "the rest": 42}, "states_at_the_fermi_level_per_eV_per_atom_of_its_element": {"Ni 3d": 0.54, "Cu 3d": 0.1, "Zn 3d": 0.012}}, "ground_state": {"method": "r²SCAN", "program": "our DFT code", "energy_above_hull_meV_per_atom": 56, "magnetic_order": "none"}, "notes_on_the_results": {"notes": ["Within 1.5 eV of the Fermi level the density of states, per eV and atom and averaged over about 0.1 eV, is highest (2.76) at −0.95 eV. It stays above half of that from −1.53 to −0.63 eV, which reaches beyond those 1.5 eV. Within 1.5 eV of the Fermi level it is lowest (0.27) at the upper end of that range.", "The rest of the states lies in shells that aren't named, such as most elements' outer s, or in no orbital, as between the atoms. At the Fermi level it is so large that the named shells are a poor description. Most metals' empty p shells aren't projected on, so their neighbours' counts and shares take in part of that weight."]}, "run_times": {"this_property": ["Our DFT code, r²SCAN single point with density of states (3 atoms, 14×14×14 k-mesh, 27×27×27 k-mesh for the density of states): 25 s on 16 vCPUs (AMD EPYC)."]}}